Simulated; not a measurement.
{"formula": "CsRbPdF4", "space_group": "Pmmm", "property": "effective masses", "method": {"name": "r²SCAN without spin–orbit coupling or phonons, as the bare bands' conductivity masses, averaged over each edge's carriers at 300 K", "program": "The DFT code and BoltzTraP2 26.3.1"}, "notes": ["A carrier's mass is the harmonic mean over directions.", "The distance to the next band is the least at one k-point, among the states within 0.1 eV of the edge.", "Values are capped at 50 mₑ. A heavier mass is only rough, and the interpolation's noise can make it far too light.", "Coordinates of k are in the reciprocal axes of the conventional cell.", "The remaining notes are on the crystal's structure and ground state.", "In our tests on compounds of Rh, Ir, Pd, Pt or Au with oxygen or a halogen, the gap in r²SCAN was typically 30 to 50% narrower than HSE06's, which may itself be too wide."], "caution": "Some of these results are doubtful; see the notes after them.", "structure": {"cell": {"a": 3.821, "b": 6.249, "c": 6.649}, "sites": [["Cs", "1a", 0, 0, 0], ["Rb", "1g", 0, 0.5, 0.5], ["Pd", "1d", 0.5, 0, 0.5], ["F", "4v", 0.5, 0.2252, 0.2924]], "relaxed_in": "r²SCAN", "starting_structure": "a calculated one from the Open Quantum Materials Database"}, "values": {"electron_mass_mₑ": 5.4, "electron_masses_by_direction_mₑ": {"along b": 3.0, "along c": 4.7, "along a": "over 50"}, "electron_density_of_states_mass_mₑ": 7.4, "effective_density_of_conduction_states_at_300_K_per_cm3": 5.1e+20, "conduction_bottom_at": "zone-boundary point k = (0.5, 0.5, 0.5)", "distance_to_the_next_conduction_band_eV": 3.12, "hole_mass_mₑ": 2.3, "hole_masses_by_direction_mₑ": {"along a": 0.76, "along b": "over 50", "along c": "over 50"}, "hole_density_of_states_mass_mₑ": 9.0, "effective_density_of_valence_states_at_300_K_per_cm3": 6.7e+20, "valence_top_at": "zone-boundary point k = (0.5, 0.5, 0.5)", "distance_to_the_next_valence_band_eV": 0.34}, "ground_state": {"method": "r²SCAN", "program": "dft", "energy_above_hull_meV_per_atom": 2, "magnetic_order": "none"}, "notes_on_the_results": {"notes": ["Electrons, whose edge lies at the zone-boundary point k = (0.5, 0.5, 0.5): 2.96 mₑ along b, 4.69 along c and 160 along a, with a harmonic mean of 5.38. Their density-of-states mass, with all bands and valleys, is 7.44 mₑ. At the edge's own wavevector, the next band lies 3.68 eV higher. Among the states within 0.1 eV of the edge, that vertical distance falls to about 3.12 eV.", "Holes, whose edge lies at the zone-boundary point k = (0.5, 0.5, 0.5): 0.76 mₑ along a, 200 along b and 340 along c, with a harmonic mean of 2.26. Their density-of-states mass, with all bands and valleys, is 8.97 mₑ. At the edge's own wavevector, the next band lies 0.50 eV lower. Among the states within 0.1 eV of the edge, that vertical distance falls to about 0.34 eV.", "The gap of these bands, 2.20 eV, is well under HSE06's with spin–orbit coupling, 3.94, so their edges may be other states than the real ones, or have other shapes."], "on_the_method": {"known_error": "We have no test on bands as narrow as its electrons', whose masses depend strongly on the functional, and whose real carriers often hop as small polarons."}}, "run_times": {"this_property": ["r²SCAN single point with band energies (7 atoms, 60 k-points, bands at 69 k-points): 14 s on 4 vCPUs (Intel Xeon).", "r²SCAN single point with band energies, 4 runs (7 atoms, 60 k-points): from 6 s (bands at 282 k-points) to 11 s (bands at 320 k-points) on 16 vCPUs, summing to 33 s.", "BoltzTraP2, band interpolation and Boltzmann transport (7 atoms, 5 bands, 563 irreducible k-points): 7 s on 4 vCPUs (Intel Xeon).", "Together these used 10 vCPU-minutes."]}}